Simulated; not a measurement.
{"what": "The least recoil energy that knocks H off a surface, as in sputtering and in the ion step of plasma atomic layer etching", "surface": "Si(110), with one H on each top Si atom, then modified (added HCl: 1 in the cell, or 0.8 per nm²)", "kick": "It's given to the H atom, along the outward normal.", "series": "Other records change the material, its ending, the modifier, its coverage, the kicked atoms or the angle.", "method": "Born–Oppenheimer molecular dynamics in plane-wave PAW DFT, with r²SCAN in VASP, a cutoff of 400 eV and no dipole correction. It has a shifted 2×2 mesh, Gaussian smearing of 0.08 eV, whose free energy it follows, and the PAW files Cl, H and Si.", "search": "The kicked atoms are given one common velocity, and the rest start still, at 0 K. Velocity Verlet moves them on VASP's forces, with no thermostat and a time step that keeps each move under about 0.1 Å. As bonds stretch, the electrons are solved again from spin-polarised starts, and a lower state is taken. A trial near the threshold then goes back to about where that state became the lower. The energy that it still gains is added to the outward motion of the kicked atoms and their ligands. A trial ends once the leading atom has turned back, or has come clear, with whatever it carries, by 2.5 Å more than the covalent radii's sum and at least 4 Å, or by 0.8 Å less once it's over the whole slab and pulled by under 0.2 eV/Å. One that does neither in 1.6 ps or 700 steps, or that nears the slab's next image, counts as not leaving. One that is clear counts as leaving if it has energy to spare. That is its kinetic energy along the normal, less the binding that remains and the numerical drift of the total energy, of which a hot molecule, or one with atoms that weren't kicked, is charged only its rise's share. The binding comes from the slab and the fragment calculated apart, each neutral and as it stands. Kicks are tried until one that takes it off and one that doesn't lie within 6%. That assumes that a stronger kick never does less, which can fail where the atom runs into others or can take them with it. Where that seemed likely, a weaker kick was tried too.", "limits": "This is one site and one direction, and counts only the first flight. What leaves is taken to be neutral, and the electrons stay in their lowest state that was found. Their total spin is free to change, which a real flight may be too quick for, and would then cost more. There are no vibrations, which would spread the threshold, and no spin–orbit coupling, which would lower it for a heavy open-shell atom. It isn't the ion energy at which sputtering begins, since an ion passes on only part of its energy, and that has to be turned outwards.", "check_against_measurements": "Three thresholds in r²SCAN were checked against electron-beam damage. A threshold's largest part is the energy to free an atom, which was checked by 24 elements' cohesive energies, without zero-point or spin–orbit terms. In r²SCAN those are a mean of 0.36 eV (6%) off, and the differences between elements 0.51 eV (25%), of which 94% have the right sign. The three thresholds meet the marks that were set beforehand, but those differences miss theirs, of 20%, so a comparison between elemental solids is rough. Its bonds to other elements weren't checked.", "slab": "ClH₂₅Si₆₀, over 125 Å². The slab was cut from the bulk crystal, with 5 atomic layers and an H-capped back. The lowest layer and its H are held. The modified layer is the lowest, in r²SCAN+rVV10 in our DFT code, of those that learned potentials proposed after 4,057 trial structures. A plasma leaves a layer that is less ordered, and often thicker. Its lattice is r²SCAN+rVV10's, from our DFT code. Its free atoms were relaxed in r²SCAN in VASP, to a largest force of 0.02 eV/Å.", "threshold_in_r²SCAN": {"eV": 3.77, "between_eV": [3.673, 3.875], "found": "where the spare energy vanishes, by interpolation", "the_H_leaves_just_above_it_as": "H", "ratio_to_the_frozen_removal_energy": 1.03}, "the_kicked_atoms": {"about": "In r²SCAN, before the kick. Bonds are judged by distance, up to 1.25 times the covalent radii's sum, but none is counted between a compound's cations, and only one for an H on a non-metal. Bader's charges scatter by about 0.1 e between like atoms, and divide a bond between the host's own atoms unreliably.", "kicked_mass_Da": 1.0, "depth_of_the_H_under_the_highest_atom_Å": 0.0, "bonds_to_the_rest_Å": {"H–Si": [1.49]}, "Bader_charges_e": {"the_kicked_H": -0.61, "mean_of_the_atoms_that_hold_it": {"Si": 1.34}}, "the_slab's_gap_on_these_k_points_eV": 2.14}, "frozen_removal_energy": {"about": "The energy to take the kicked atoms far away with every atom frozen, theirs and the slab's, as single points on the r²SCAN structure. The slab and the free atoms are each neutral, and each the lowest that a few starting spins led to. The other methods start from r²SCAN's electronic states, and only rVV10 has long-range dispersion. Nothing relaxes, so it's more than a desorption energy.", "eV": {"r²SCAN": 3.64, "r²SCAN+rVV10": 3.65, "PBEsol": 3.65, "RPBE": 3.48, "HSE06": 3.63}, "the_methods": "agree that it costs energy", "spread_eV": 0.17, "spread_%_of_r²SCAN's": 4.7, "moments_in_r²SCAN_μB": {"free H": 1, "the slab that is left": 1.0}}, "trials_in_r²SCAN": [{"kick_eV": 3.673, "outcome": "H comes clear, but would fall back", "after_fs": 30, "steps_calculated": 31, "highest_rise_Å": 2.32, "kinetic_energy_along_the_normal_eV": 0.0, "binding_that_remains_eV": 0.09, "spare_eV": -0.09, "gained_by_changes_of_spin_state_eV": 0.01, "drift_of_the_total_energy_%_of_the_kick": 0.1}, {"kick_eV": 3.875, "outcome": "H leaves", "after_fs": 20, "steps_calculated": 29, "highest_rise_Å": 2.44, "kinetic_energy_along_the_normal_eV": 0.19, "binding_that_remains_eV": 0.08, "spare_eV": 0.11, "gained_by_changes_of_spin_state_eV": 0.01, "drift_of_the_total_energy_%_of_the_kick": 0.1}, {"kick_eV": 5.4, "outcome": "H leaves", "after_fs": 10, "steps_calculated": 31, "highest_rise_Å": 2.39, "kinetic_energy_along_the_normal_eV": 1.77, "binding_that_remains_eV": 0.09, "spare_eV": 1.68, "gained_by_changes_of_spin_state_eV": 0.02, "drift_of_the_total_energy_%_of_the_kick": 0.1}], "the_slowest_flight_that_left": {"about": "In r²SCAN, after the kick of 3.875 eV. The rise, the kinetic energy and the pull are along the normal, for the centre of mass of the kicked atoms with any ligands that hung on them, less any that have broken away. Their moment is that within the PAW spheres, which hold only part of it.", "columns": ["fs", "rise_Å", "kinetic_energy_eV", "the_cell's_potential_energy_eV", "pull_back_eV_per_Å", "moment_μB"], "rows": [[2.08, 0.53, 2.79, 1.08, 2.92, 0.0], [4.75, 1.05, 1.35, 2.48, 2.47, 0.0], [8.68, 1.56, 0.59, 3.19, 0.89, 0.31], [14.18, 2.05, 0.3, 3.48, 0.39, 0.35]], "hardest_pull_eV_per_Å": 2.93, "at_a_rise_of_Å": 0.62, "as_H_comes_clear": {"angle_from_the_normal_deg": 30, "kinetic_energy_of_its_sideways_motion_eV": 0.06, "kinetic_energy_of_the_slab_eV": 0.04, "largest_move_of_an_atom_of_the_slab_Å": 0.09}}, "least_energy_of_a_particle_that_could_give_the_kick": {"about": "By the kinematics of one elastic head-on collision, from the r²SCAN threshold. They hold only for one direct hit from behind the atom, as by an electron that has crossed a thin foil, and aren't thresholds for a plasma's ions.", "an_ion_eV": {"He": 5.86, "Ne": 20.8, "Ar": 39.2, "Kr": 80.2, "Xe": 125.0}, "an_electron_keV": 1.73}, "tests_of_the_method": {"The frozen removal energy in r²SCAN on a Γ-centred 3×3 mesh": {"eV": 3.64, "difference_eV": 0.0, "difference_%": 0.0}}, "structure": {"about": "In Å, with atoms counted from 0.", "cell": [[11.531, 0.0, 0.0], [0.0, 10.872, 0.0], [0.0, 0.0, 25.4]], "symbols": ["Si", "Si", "Si", "Si", "Si", "Si", "Si", "Si", "Si", "Si", "Si", "Si", "H", "H", "H", "H", "H", "H", "H", "H", "H", "H", "H", "H", "Si", "Si", "Si", "Si", "Si", "Si", "Si", "Si", "Si", "Si", "Si", "Si", "Si", "Si", "Si", "Si", "Si", "Si", "Si", "Si", "Si", "Si", "Si", "Si", "Si", "Si", "Si", "Si", "Si", "Si", "Si", "Si", "Si", "Si", "Si", "Si", "Si", "Si", "Si", "Si", "Si", "Si", "Si", "Si", "Si", "Si", "Si", "Si", "H", "H", "H", "H", "H", "H", "H", "H", "H", "H", "H", "H", "Cl", "H"], "positions": [[9.609, 4.077, 3.214], [9.609, 9.513, 3.214], [1.922, 4.077, 3.214], [1.922, 9.513, 3.214], [5.766, 4.077, 3.214], [5.766, 9.513, 3.214], [7.687, 0.0, 3.214], [7.687, 5.436, 3.214], [0.0, 0.0, 3.214], [0.0, 5.436, 3.214], [3.844, 0.0, 3.214], [3.844, 5.436, 3.214], [9.609, 3.203, 2.0], [9.609, 8.639, 2.0], [1.922, 3.203, 2.0], [1.922, 8.639, 2.0], [5.766, 3.203, 2.0], [5.766, 8.639, 2.0], [7.687, 0.874, 2.0], [7.687, 6.31, 2.0], [0.0, 0.874, 2.0], [0.0, 6.31, 2.0], [3.844, 0.874, 2.0], [3.844, 6.31, 2.0], [0.003, 6.795, 5.136], [0.005, 1.358, 5.125], [3.844, 6.795, 5.128], [3.844, 1.358, 5.131], [7.685, 6.796, 5.136], [7.684, 1.358, 5.125], [9.61, 2.71, 5.11], [9.609, 8.15, 5.126], [1.924, 2.721, 5.131], [1.926, 8.154, 5.129], [5.765, 2.721, 5.13], [5.763, 8.154, 5.129], [1.93, 9.502, 7.055], [1.923, 4.088, 7.046], [5.76, 9.502, 7.056], [5.766, 4.088, 7.046], [9.61, 9.51, 7.042], [9.61, 4.086, 7.002], [-0.001, 5.441, 7.064], [0.008, -0.015, 7.034], [3.844, 5.447, 7.054], [3.844, 0.004, 7.056], [7.691, 5.442, 7.065], [7.682, -0.015, 7.034], [3.845, 1.383, 8.966], [3.845, 6.786, 8.99], [7.676, 1.355, 8.935], [7.702, 6.781, 9.008], [0.015, 1.355, 8.935], [-0.011, 6.781, 9.008], [1.917, 8.145, 8.984], [1.915, 2.733, 8.963], [5.773, 8.145, 8.984], [5.776, 2.734, 8.963], [9.611, 8.154, 8.967], [9.611, 2.672, 8.856], [5.802, 4.071, 10.892], [5.762, 9.54, 10.881], [9.611, 4.879, 12.074], [9.611, 9.58, 10.836], [1.889, 4.071, 10.892], [1.929, 9.539, 10.881], [3.845, 10.887, 10.87], [3.846, 5.385, 10.883], [7.677, 10.894, 10.864], [7.592, 5.599, 11.053], [0.014, 10.893, 10.864], [0.099, 5.599, 11.053], [5.773, 3.175, 12.086], [5.75, 8.704, 12.116], [9.611, 3.408, 12.277], [1.941, 8.704, 12.116], [3.846, 6.257, 12.096], [7.708, 0.9, 12.071], [7.063, 6.627, 11.997], [-0.017, 0.9, 12.071], [0.628, 6.627, 11.997], [9.611, 3.57, 10.042], [1.918, 3.175, 12.086], [3.845, 11.751, 12.088], [9.611, 8.428, 12.582], [9.611, 5.493, 13.43]], "held_atoms": [0, 1, 2, 3, 4, 5, 6, 7, 8, 9, 10, 11, 12, 13, 14, 15, 16, 17, 18, 19, 20, 21, 22, 23], "kicked_atoms": [85], "direction_of_the_kick": [0, 0, 1], "moves_of_over_0.2_Å_by_the_end_of_the_trial_at_3.875_eV": {"H 85": [0.0, -0.6, 2.44]}}, "run_times": ["r²SCAN relaxation in VASP (86 atoms): 280 s on 32 vCPUs (Intel Xeon).", "single point in VASP (r²SCAN), 7 runs (85 to 86 atoms): 67 to 434 s each on 32 vCPUs (AMD EPYC, Intel Xeon).", "single points of a free atom or molecule in VASP, in several spin states (r²SCAN) (1 atoms): 19 s on 16 vCPUs (Intel Xeon).", "a leg of a r²SCAN trajectory in VASP, 3 runs (86 atoms): 1,571 to 1,838 s each on 32 vCPUs (AMD EPYC).", "single points in VASP (r²SCAN, r²SCAN+rVV10, PBEsol, RPBE), 2 runs (85 to 86 atoms): 122 to 217 s each on 32 vCPUs (AMD EPYC).", "single points of a free atom or molecule in VASP, in several spin states (r²SCAN, r²SCAN+rVV10, PBEsol, RPBE) (1 atoms): 44 s on 16 vCPUs (Intel Xeon).", "r²SCAN single point in VASP, with Bader's charges by critic2 (86 atoms): 106 s on 32 vCPUs (Intel Xeon).", "single points in VASP (r²SCAN, HSE06), 2 runs (85 to 86 atoms): 688 to 1,942 s each on 32 vCPUs (AMD EPYC, Intel Xeon).", "single points of a free atom or molecule in VASP, in several spin states (r²SCAN, HSE06) (1 atoms): 64 s on 16 vCPUs (AMD EPYC)."]}